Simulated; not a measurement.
{"formula": "Y6ScIn5", "space_group": "Immm", "property": "relaxed structure and formation energy", "method": {"name": "r²SCAN", "program": "dft", "known_error": "On alloys and other crystals with few anions or none in our tests, it missed measured formation enthalpies by 0.05 eV per atom and volumes by 1.5% on average. Its competing phases and elements may have used any of our builds. Put on one zero, their energies agreed within 0.13 meV per atom in nine of ten, but about one magnetic run in fifty ended in another state."}, "notes": ["A learned potential took the relaxation's first steps, and DFT finished it. No distortion of lower symmetry was looked for, except any that an order of spins or orbitals brings, so the crystal may be unstable against one.", "The hull is built from a list of measured and predicted phases of these elements, in the same method. Most of those were relaxed by a learned potential and then loosely by DFT, which in a few left the potential's cell as it was.", "In our tests the cohesive energies of 22 transition metals missed by 0.4 eV per atom on average, and a compound carries its elements' errors in proportion.", "The states at the Fermi level are averaged over about 0.1 eV.", "A label such as Y1 counts that element's sites, in the structure's order.", "The formation energy is relative to hcp Y (ferromagnetic in r²SCAN, unlike the real metal; the moments lower that metal by about 40 meV per Y atom), hcp Sc (ferromagnetic in r²SCAN, unlike the real metal; the moments lower that metal by about 40 meV per Sc atom) and tetragonal In.", "Our list of phases has no other structure of this formula, so none was compared.", "r²SCAN can give a metal moments that are too large, or that the real one lacks, and can choose the wrong order."], "caution": "Some of these results are doubtful; see the notes after them.", "values": {"formation_energy_eV_per_atom": -0.522, "energy_above_hull_meV_per_atom": 67, "cohesive_energy_eV_per_atom": 3.92, "band_gap_eV": 0.0, "states_at_fermi_level_per_eV_per_atom": 0.61, "unenhanced_sommerfeld_coefficient_mJ_per_K2_per_mol_of_atoms": 1.44, "density_g_per_cm3": 5.92, "volume_Å3_per_atom": 26.93, "magnetic_order": "antiferromagnetic", "kind_of_order_is_decided_in_this_method": false, "net_moment_μB_per_formula_unit": 0.0, "dimensions_of_bonding": 3, "is_polar": false, "nearest_neighbours_Å": {"Y–In": 3.16, "Y–Sc": 3.33}, "neighbours": {"Y1": "6 In (2 at 3.16, 2 at 3.19 and 2 at 3.24 Å), 2 Sc at 3.33 Å and 5 Y (1 at 3.65 and 4 at 3.76 Å)", "Y2": "7 In at 3.23 to 3.42 Å, 1 Sc at 3.35 Å and 5 Y (2 at 3.65, 2 at 3.76 and 1 at 3.80 Å)", "Sc": "8 Y (4 at 3.33 and 4 at 3.35 Å) and 6 In (4 at 3.54 and 2 at 3.89 Å)", "In1": "8 Y (4 at 3.19 and 4 at 3.30 Å), 4 In at 3.75 Å and 2 Sc at 3.89 Å", "In2": "8 Y (2 at 3.16, 4 at 3.30 and 2 at 3.42 Å) and 2 Sc at 3.54 Å", "In3": "8 Y (4 at 3.23 and 4 at 3.24 Å) [cube]"}, "lowest_mixture_of_other_formulas": [{"formula": "Y3In2", "space_group": "I4/mcm", "share_of_atoms": 0.694, "formation_energy_eV_per_atom": -0.592, "structure_is_by_analogy": true}, {"formula": "Y2Sc3In4", "space_group": "Pnma", "share_of_atoms": 0.25, "formation_energy_eV_per_atom": -0.575, "structure_is_by_analogy": true}, {"formula": "YIn", "space_group": "Cmcm", "share_of_atoms": 0.056, "formation_energy_eV_per_atom": -0.621, "structure_is_by_analogy": true}], "energy_above_that_mixture_meV_per_atom": 67}, "structure": {"cell": {"a": 5.236, "b": 7.776, "c": 15.87}, "sites": [["Y", "4g", 0, 0.265, 0], ["Y", "8l", 0, 0.244, 0.3299], ["Sc", "2b", 0, 0.5, 0.5], ["In", "2c", 0.5, 0.5, 0], ["In", "4i", 0, 0, 0.1506], ["In", "4j", 0.5, 0, 0.3312]], "relaxed_in": "r²SCAN", "before_relaxation": {"source": "a calculated one from the Alexandria database", "space_group": "Immm", "cell": {"a": 5.351, "b": 7.482, "c": 16.158}, "sites": [["Y", "4g", 0, 0.2581, 0], ["Y", "8l", 0, 0.2466, 0.33], ["Sc", "2b", 0, 0.5, 0.5], ["In", "2c", 0.5, 0.5, 0], ["In", "4i", 0, 0, 0.1542], ["In", "4j", 0.5, 0, 0.3327]]}}, "notes_on_the_results": {"notes": ["The YIn in the mixture lies 17 meV per atom below a measured form, which is in space group Pm-3m (COD 1539397).", "The magnetic order is undecided, since the lowest states are too close to rank with confidence.", "In its magnetic order, a distortion shifts atoms by up to 0.06 Å, which is averaged out in the structure that is given."]}, "run_times": {"relaxation_and_ground_state": ["The learned potential PET-MAD, first guess at the structure, which DFT may not use (12 atoms): 8 s on 4 vCPUs (AMD EPYC).", "r²SCAN single point, 2 runs (12 atoms): 14 s (135 k-points, light settings) and 33 s (36 k-points, spin-polarised) on 4 vCPUs (AMD EPYC).", "r²SCAN single point, 15 runs (spin-polarised): from 12 s (12 atoms, 135 k-points, light settings) to 5.0 min (48 atoms, 144 k-points) on 16 vCPUs (AMD EPYC), summing to 15 min.", "r²SCAN relaxation, 3 runs (spin-polarised): from 42 s (12 atoms, 135 k-points, 7 steps) to 3.0 min (48 atoms, 36 k-points, 5 steps) on 16 vCPUs (AMD EPYC), summing to 5.2 min.", "r²SCAN single point with band energies (48 atoms, 144 k-points, bands at 89 k-points, spin-polarised): 7.5 min on 16 vCPUs (AMD EPYC).", "Together these used 7.6 vCPU-hours."]}}